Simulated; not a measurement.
{"formula": "Cs6PbCl8", "space_group": "R-3", "property": "Bader charges", "method": {"name": "r²SCAN+rVV10, with Bader's analysis of the density", "program": "our DFT code", "known_error": "In our tests on over 100 crystals, our DFT code's and VASP's mean charges of an element differed by 0.01 e in the median, and by about 0.3 e at most, in perchlorates, where our DFT code's match a calculation with all the electrons."}, "notes": ["Sites are numbered by element in the order of the structure's list, and are given only where an element's atoms differ by 0.05 e or more.", "A Bader charge is not an oxidation state: in a salt it's usually smaller, and in an alloy it also counts how the atoms share the space.", "Our own script averages the atoms' charges, and gives any maximum of the density on a bond between two like atoms of a non-metal or metalloid to those atoms.", "The values leave out spin–orbit coupling.", "The remaining notes are on the crystal's structure and ground state.", "Without spin–orbit coupling, the gap in r²SCAN+rVV10 of a halide of Tl or Pb is typically about 10% too narrow.", "With spin–orbit coupling a gap in r²SCAN+rVV10 is usually too narrow, so it needn't be nearer the real one than the gap without."], "values": {"mean_charges_e": {"Cs": 0.86, "Pb": 1.3, "Cl": -0.8}, "charges_of_unlike_sites_e": {"Cl1": -0.85, "Cl2": -0.79}, "mean_basin_volumes_Å3": {"Cs": 37.4, "Pb": 23.9, "Cl": 35.8}}, "structure": {"cell": {"a": 9.92, "c": 20.004}, "sites": [["Cs", "18f", 0.0168, 0.4079, 0.9174], ["Pb", "3a", 0, 0, 0], ["Cl", "6c", 0, 0, 0.3437], ["Cl", "18f", 0.0081, 0.2465, 0.0811]], "relaxed_in": "r²SCAN+rVV10", "starting_structure": "a calculated one from the Alexandria database"}, "ground_state": {"method": "r²SCAN+rVV10", "program": "our DFT code", "energy_above_hull_meV_per_atom": 29, "magnetic_order": "none"}, "notes_on_the_results": {"notes": ["The basins leave out 6% of the cell, where the density is under 0.001 electrons per bohr³."]}, "run_times": {"this_property": ["Our DFT code, r²SCAN+rVV10 single point with Bader charges (15 atoms, 80 k-points): 17 s on 16 vCPUs (Intel Xeon)."]}}